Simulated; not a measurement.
{"formula": "BaZn2In2", "space_group": "I4/mmm", "property": "orbital make-up of the electronic states", "method": {"name": "r²SCAN, with Löwdin's projections of the states", "program": "our DFT code", "known_error": "In our tests on 61 crystals, our DFT code and VASP agreed within 0.05 eV on a centre and 1 point on a share nine times in ten, but another choice of orbitals often changes a share by 10 to 60% of itself, and typically moves a centre by 0.1 eV, or by 0.3 for an early metal's d and 0.7 for a metal's p."}, "notes": ["Our DFT code projects the states on free atoms' orbitals, made orthogonal by Löwdin's method, and our own script averages over energy, so counts and shares are approximate.", "A shell's centre is the mean energy of the middle 80% of its filled states, over all its element's atoms, and its marks are the means around their 10% and 90% points. Its count includes its share of the bonds, so a formally empty shell has one too.", "In our tests against measurement (in arXiv:1505.05245 and arXiv:2007.11150), r²SCAN put the d states of Zn and Cd 1.6 to 3.2 eV too high.", "Energies are from the Fermi level, and states are counted down to −17 eV. A shell may have gaps between its marks, so its centre is a mean and needn't be a level. Weight in a distant band can pull a mark far out, and the centre too.", "Densities of states are of both spins, and are converged to about 5%, except beside narrow peaks and in dips. Those at the Fermi level are averaged over about 0.1 eV, so beside a steep edge they take in its tail.", "The rest of the states lies in shells that aren't named, such as most elements' outer s, or in no orbital, as between the atoms. Most metals' empty p shells aren't projected on, so their neighbours' counts and shares take in part of that weight.", "The empty d shell of Ba is projected on for the shares, and not for the counts.", "The d shell of Ba is wide enough to take in part of the neighbours' states, so its weight at the Fermi level can be too high.", "These states are calculated without spin–orbit coupling, which would split Ba 5p and In 5p."], "values": {"filled_shells": {"Ba 5p": {"electrons_per_atom": 6.0, "centre_eV": -13.56, "lower_mark_eV": -13.7, "upper_mark_eV": -13.1}, "Zn 3d": {"electrons_per_atom": 10.0, "centre_eV": -7.31, "lower_mark_eV": -7.6, "upper_mark_eV": -7.1}, "In 5s": {"electrons_per_atom": 1.4, "centre_eV": -5.19, "lower_mark_eV": -8.1, "upper_mark_eV": -1.9}, "In 5p": {"electrons_per_atom": 2.8, "centre_eV": -2.43, "lower_mark_eV": -7.0, "upper_mark_eV": -0.4}}, "states_at_the_fermi_level_per_eV_per_atom": 0.43, "mean_states_per_eV_per_atom_in_ranges_from_the_fermi_level": {"−1.5 to 0 eV": 0.52, "−0.3 to 0 eV": 0.47, "0 to 0.3 eV": 0.39, "0 to 1.5 eV": 0.28}, "shares_at_the_fermi_level_percent": {"In 5p": 44, "Ba 5d": 31, "In 5s": 5, "Zn 3d": 1, "the rest": 19}, "states_at_the_fermi_level_per_eV_per_atom_of_its_element": {"Ba 5d": 0.66, "Zn 3d": 0.01, "In 5s": 0.056, "In 5p": 0.47}}, "structure": {"cell": {"a": 4.634, "c": 11.739}, "sites": [["Ba", "2a", 0, 0, 0], ["Zn", "4e", 0, 0, 0.3909], ["In", "4d", 0, 0.5, 0.25]], "relaxed_in": "r²SCAN", "starting_structure": "a calculated one from the Open Quantum Materials Database"}, "ground_state": {"method": "r²SCAN", "program": "our DFT code", "energy_above_hull_meV_per_atom": 35, "magnetic_order": "none"}, "notes_on_the_results": {"notes": ["Within 1.5 eV of the Fermi level the density of states, per eV and atom and averaged over about 0.1 eV, is highest (0.68) at −1.10 eV. It stays above half of that from −1.38 to +0.33 eV. Within 1.5 eV of the Fermi level it is lowest (0.14) at +1.30 eV."]}, "run_times": {"this_property": ["Our DFT code, r²SCAN single point with density of states, 2 runs (5 atoms, 8×8×8 k-mesh, 15×15×15 k-mesh for the density of states): 31 to 34 s each on 4 vCPUs (AMD EPYC).", "Of these, the runs added for the analysis of the shells (methods run: r²SCAN) used 2.3 vCPU-minutes.", "Of these, the runs added for the analysis of the Fermi level (methods run: r²SCAN) used 2.1 vCPU-minutes.", "A calculation may also rest on runs that weren't added for it."]}}